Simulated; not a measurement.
{"formula": "BaInSn", "space_group": "Imm2", "property": "Mössbauer parameters", "of": {"nucleus": "119Sn"}, "method": {"name": "r²SCAN", "program": "dft", "known_error": "In our tests its isomer shifts missed 27 measured ones by 0.12 mm/s on average, and its splittings were typically a quarter off, and too large for tin(II)."}, "notes": ["The parameters are for atoms at rest. Velocities are for the γ ray of 23.87 keV. The splitting has the sign of eQVzz, for the excited level's tabulated quadrupole moment Q of −132 mb (Stone, IAEA, INDC(NDS)-0833, 2021).", "The isomer shift is against CaSnO₃ or SnO₂, from the density at the nucleus by a straight line that is fitted to the measured shifts of 27 sites. How well it ranks similar crystals hasn't been tested.", "Spin–orbit coupling is left out, which can move the gradients at and beside In and Sn. In our tests it moved some heavy elements' by next to nothing, and Bi's in Bi₂Se₃ by over half."], "caution": "The crystal's structure or ground state is in some doubt; see the notes after the results.", "values": {"sites": {"Sn": {"isomer_shift_mm_per_s": 1.93, "quadrupole_splitting_mm_per_s": 1.34, "Vzz_1e21_V_per_m2": -16.1, "asymmetry": 0.2, "Vzz_axis": "at 87° to its shortest bond (to In)"}}}, "structure": {"cell": {"a": 4.891, "b": 10.005, "c": 8.531}, "sites": [["Ba", "2a", 0, 0, 0], ["Ba", "2b", 0, 0.5, 0.049], ["In", "4d", 0, 0.1859, 0.3472], ["Sn", "4d", 0, 0.249, 0.6813]], "relaxed_in": "r²SCAN", "starting_structure": "a calculated one from the Alexandria database"}, "ground_state": {"method": "r²SCAN", "program": "dft", "energy_above_hull_meV_per_atom": 31, "magnetic_order": "none"}, "notes_on_the_results": {"notes": ["By Löwdin's projections, Sn's valence shell holds 1.29 s and 2.93 p electrons, of which the p orbital along the axis of Vzz holds 1.16 electrons, and the two across it 0.89 each on average. These counts move charge from anions to cations, so they compare only between sites with like neighbours, and to about 0.03 electron. In our tests such counts followed large changes of a gradient, but not always those of about 10%. In a few test crystals an s electron was worth about +3.6 mm/s of shift, and a p electron −0.4.", "The remaining notes are on the crystal's structure and ground state.", "The crystal lies 31 meV per atom above another structure of this formula, one from OQMD in space group P6_3/mmc."]}, "run_times": {"this_property": ["r²SCAN single point with electric field gradients, 2 runs (6 atoms): 9 s (1,215 k-points) and 34 s (2,304 k-points) on 16 vCPUs.", "r²SCAN single point (6 atoms, 500 k-points): 44 s on 4 vCPUs (Intel Xeon).", "Together these used 14 vCPU-minutes."]}}